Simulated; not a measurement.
{"formula": "TaCoPd", "space_group": "Cmcm", "property": "magnetocrystalline anisotropy and orbital moments", "method": {"name": "r²SCAN with spin–orbit coupling, in the projected form, by second variation, summed by tetrahedra", "program": "dft", "known_error": "On 20 ferromagnetic metals in our tests, given their measured structures and orders, it had the measured easy direction for 16 and the anisotropy constant within a factor of two for 10, but another order can reverse its sign. r²SCAN has no unique form for spins that can tilt. On 60 random magnets with small cells, in the DFT code but with smearing, older PAW data and coarser k-meshes, the spin–orbit part in its multicollinear form, which we trust less, differed from the projected form's by a median of 21%, and had the other sign for 6. In the projected form, second variation came within 10% of self-consistent runs for 56 of the 58 of those that had both."}, "notes": ["In the calculated order, spins are opposed in all of the Co–Co pairs at 2.66 Å and in none at 3.08 Å. The real crystal's pattern can be another.", "With so heavy an element, second variation can be a third off a self-consistent result.", "The anisotropy is for 0 K, and includes the dipolar energy. We haven't tested the orbital moments against measurements.", "The remaining notes are on the crystal's structure and ground state.", "r²SCAN puts the magnetic metals Cr, Fe and Co too low in energy beside many of their compounds, so one that has been made can seem unstable, most of all where that element is among its competing phases.", "r²SCAN can give a metal moments that are too large, or that the real one lacks, and can choose the wrong order."], "values": {"anisotropy_constant_MJ_per_m3": 1.17, "anisotropy_energy_meV_per_magnetic_atom": 0.31, "easy_axis": "c", "hard_axis": "a", "direction_is_clear_of_the_k_point_error": true, "orbital_moments_μB": {"spins along c": {"Ta": -0.018, "Co": 0.081, "Pd": 0.005}, "spins along b": {"Ta": -0.011, "Co": 0.075, "Pd": 0.004}}}, "structure": {"cell": {"a": 3.082, "b": 13.057, "c": 4.269}, "sites": [["Ta", "4c", 0, 0.0939, 0.25], ["Co", "4c", 0, 0.4393, 0.25], ["Pd", "4c", 0, 0.7707, 0.25]], "relaxed_in": "r²SCAN", "starting_structure": "a calculated one from the Alexandria database"}, "ground_state": {"method": "r²SCAN", "program": "dft", "energy_above_hull_meV_per_atom": 14, "magnetic_order": "antiferromagnetic"}, "notes_on_the_results": {"notes": ["Spin–orbit coupling is added to the collinear state by second variation. In r²SCAN the spin moments within atomic spheres are Ta ±0.06, Co ±1.35, Pd ±0.04 μB.", "The easiest direction is c. Spins along b cost 0.313 meV per magnetic atom more, and along a, the hardest, 0.871. The barrier between the first two is K = 1.17 MJ/m³, to within about 0.13 from the k-points and how they are summed.", "In meV per magnetic atom, the energy along b less that along c is made of +0.318 from spin–orbit coupling in second variation with smearing, −0.001 from removing the smearing and −0.004 from the dipolar fields between the atoms (without a sample's shape). Half the change in each element's spin–orbit energy is Ta +0.479, Co +0.002, Pd −0.184. That splits what two elements cause together equally between them, and would add up to the first part if second order were exact.", "Orbital moments are means over a site's atoms, projected on orthogonalised (Löwdin) atomic orbitals, in second variation, and positive where parallel to the atom's spin.", "The dipolar part is summed over the spin density of the run without spin–orbit coupling. It leaves out each atom's field on itself, taking an atom to be all the points that lie nearest to it.", "In its projected form, r²SCAN sees the spin density only along the direction that is being tested, so a tilt of the spins away from that direction has no exchange field.", "The finest k-mesh has 18,225 points. The directions' energies are summed on it by tetrahedra, which have no smearing but converge more slowly with the k-mesh. The density, the spin and orbital moments and the elements' shares have a Gaussian smearing of 0.1 eV. The PAW data and the cutoff, of 561 eV, are the defaults of the DFT code."]}, "run_times": {"this_property": ["r²SCAN single point (6 atoms, 675 k-points, spin-polarised): 52 s on 4 vCPUs (Intel Xeon).", "NumPy and SciPy, dipolar sum over the spin density: 3 s on 4 vCPUs (Intel Xeon).", "r²SCAN single point with force-theorem magnetic anisotropy, continued from the converged state, 2 runs (6 atoms, 675 k-points, spin-polarised): 7.7 min (5,400-point k-mesh for the non-self-consistent bands) and 17 min (18,225-point k-mesh for the non-self-consistent bands) on 4 vCPUs (Intel Xeon).", "Together these used 1.7 vCPU-hours."]}}